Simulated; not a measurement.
{"formula": "Mn2Cr(PO4)3", "space_group": "C2/c", "property": "magnetic ground state among collinear orders", "method": {"name": "r²SCAN+U (U = 1.7 eV on Mn and 1 eV on Cr)", "program": "dft", "known_error": "On oxides and halides with a U in our tests, it told rightly whether a magnet has a net moment or is an antiferromagnet in 158 of 184, missed measured ordered moments by 0.3 μB on average, and gave an order to 10 of 11 that really have none. Its competing phases and elements may have used any of our builds. Put on one zero, their energies agreed within 0.13 meV per atom in nine of ten, but about one magnetic run in fifty ended in another state."}, "notes": ["The moments are spins alone, and a site's is that within a sphere whose radius is about 0.4 of its atom's shortest bond.", "A label such as O4 counts that element's sites, in the structure's order.", "In our tests on oxides, the gap in r²SCAN with a U missed measured ones by 0.5 eV on average, and was about as often too wide as too narrow.", "With a U, an order of the d orbitals can distort a crystal far more than it really does."], "caution": "Some of these results are doubtful; see the notes after them.", "structure": {"cell": {"a": 14.068, "b": 8.47, "c": 8.464, "beta": 123.42}, "sites": [["Mn", "8f", 0.1041, 0.2457, 0.1411], ["Cr", "4c", 0.25, 0.25, 0], ["P", "4e", 0, 0.539, 0.25], ["P", "8f", 0.1507, 0.1011, 0.5546], ["O", "8f", 0.0373, 0.144, 0.5229], ["O", "8f", 0.0482, 0.4364, 0.1635], ["O", "8f", 0.0989, 0.3524, 0.8939], ["O", "8f", 0.1658, 0.1522, 0.4012], ["O", "8f", 0.1718, 0.0837, 0.0685], ["O", "8f", 0.2389, 0.1669, 0.7584]], "relaxed_in": "r²SCAN+U (U = 1.7 eV on Mn and 1 eV on Cr)", "starting_structure": "a calculated one from the Alexandria database"}, "values": {"magnetic_order": "ferrimagnetic", "kind_of_order_is_decided_in_this_method": false, "net_moment_μB_per_formula_unit": 3.0, "magnetisation_T": 0.17, "site_moments_μB": {"Mn": [3.27, -3.27], "Cr": 2.49, "O4": [0.03, -0.03], "O3": [0.04, -0.04]}, "list_of_orders": [{"order": "spins opposed in all of the Cr–Mn pairs at 2.90 Å, all of the Mn–Mn pairs at 4.23 Å and all of the Cr–Cr pairs at 5.88 Å", "energy_meV_per_magnetic_atom": -5.8}, {"order": "the ground state's order (spins opposed in half of the Cr–Mn pairs at 2.90 Å, all of the Mn–Mn pairs at 4.23 Å and none of the Cr–Cr pairs at 5.88 Å)", "energy_meV_per_magnetic_atom": -5.3}, {"order": "spins opposed in half of the Cr–Mn pairs at 2.90 Å, all of the Mn–Mn pairs at 4.23 Å and all of the Cr–Cr pairs at 5.88 Å", "energy_meV_per_magnetic_atom": -5.2}, {"order": "Cr opposed to Mn (spins opposed in all of the Cr–Mn pairs at 2.90 Å, none of the Mn–Mn pairs at 4.23 Å and none of the Cr–Cr pairs at 5.88 Å)", "energy_meV_per_magnetic_atom": -5.0}, {"order": "parallel spins", "energy_meV_per_magnetic_atom": 0}]}, "ground_state": {"method": "r²SCAN+U", "program": "dft", "energy_above_hull_meV_per_atom": 87}, "notes_on_the_results": {"notes": ["By their coarse meshes of k-points, the list's energies can be several meV off.", "The crystal's relaxation began in space group R-3c with 36 atoms in the primitive cell, and didn't keep that symmetry.", "The magnetic order is undecided, since the lowest states are too close to rank with confidence. One of them has opposed spins and no net moment, and the values are for another. Spins are opposed in half of the Cr–Mn pairs at 2.89 Å.", "No state is clearly lower than this one, of those found from 18 collinear starts. The list's distances and energies, per Mn or Cr atom, are from rougher runs with fewer k-points, on the structure relaxed from parallel spins. With the two compared states relaxed and with the full k-points, this state lies 5.6 meV per Mn or Cr atom below parallel spins. The gap depends on the order: in r²SCAN+U and on the same k-points, another state, with opposed spins and no net moment, has a gap that is 0.39 eV wider. The list leaves out further states, from −2.4 up.", "The electrons with a U may settle in several states, and this is the lowest that a search found in this cell. The orbitals with a U have less symmetry than the starting structure, and the atoms were free to follow."]}}